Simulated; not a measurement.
{"formula": "Sr3CoFe2O9", "space_group": "C2/m", "property": "Bader charges", "method": {"name": "r²SCAN+U (U = 2.3 eV on Co and 2.5 eV on Fe), with Bader's analysis of the density", "program": "our DFT code", "known_error": "In our tests on over 100 crystals, our DFT code's and VASP's mean charges of an element differed by 0.01 e in the median, and by about 0.3 e at most, in perchlorates, where our DFT code's match a calculation with all the electrons."}, "notes": ["Sites are numbered by element in the order of the structure's list, and are given only where an element's atoms differ by 0.05 e or more.", "A Bader charge is not an oxidation state: in a salt it's usually smaller, and in an alloy it also counts how the atoms share the space.", "Our own script averages the atoms' charges, and gives any maximum of the density on a bond between two like atoms of a non-metal or metalloid to those atoms.", "Electrons between the atoms, as in an electride, count as an atom's unless the density has a maximum there.", "The remaining notes are on the crystal's structure and ground state.", "r²SCAN+U can choose the wrong magnetic order, or give one to a crystal that really has none.", "With a U, an order of the d orbitals can distort a crystal far more than it really does."], "caution": "The crystal's structure or ground state is in some doubt; see the notes after the results.", "values": {"mean_charges_e": {"Sr": 1.64, "Co": 1.75, "Fe": 1.96, "O": -1.18}, "charges_of_unlike_sites_e": {"O1": -1.17, "O2": -1.21, "O3": -1.15, "O4": -1.17}, "mean_basin_volumes_Å3": {"Sr": 15.1, "Co": 7.0, "Fe": 6.6, "O": 11.8}}, "structure": {"cell": {"a": 9.408, "b": 5.467, "c": 6.664, "beta": 90.92}, "sites": [["Sr", "2a", 0, 0, 0], ["Sr", "4i", 0.3348, 0, 0.3335], ["Co", "2c", 0, 0, 0.5], ["Fe", "4i", 0.3336, 0, 0.8335], ["O", "2b", 0, 0.5, 0], ["O", "4e", 0.25, 0.25, 0], ["O", "4i", 0.1528, 0, 0.6656], ["O", "8j", 0.092, 0.2579, 0.331]], "relaxed_in": "r²SCAN+U (U = 2.3 eV on Co and 2.5 eV on Fe)", "starting_structure": "a calculated one from the Alexandria database"}, "ground_state": {"method": "r²SCAN+U", "program": "our DFT code", "energy_above_hull_meV_per_atom": 21, "magnetic_order": "ferromagnetic"}, "notes_on_the_results": {"notes": ["The remaining notes are on the crystal's structure and ground state.", "The crystal's relaxation began in space group P-3m1 with 15 atoms in the primitive cell, and didn't keep that symmetry.", "The crystal comes out as a metal with its U, which suits insulators: a U favours moments, and an order of charges or orbitals that would open a gap can be missed."]}, "run_times": {"this_property": ["Our DFT code, r²SCAN+U single point with Bader charges (15 atoms, 576 k-points, spin-polarised): 63 s on 16 vCPUs (AMD EPYC)."]}}